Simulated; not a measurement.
{"formula": "Ag3(SeO4)F", "space_group": "P-43m", "property": "relaxed structure and formation energy", "method": {"name": "r²SCAN", "program": "dft", "known_error": "On oxides and halides in our tests, it missed measured formation enthalpies by 0.07 eV per atom and volumes by 1% on average. Its competing phases and elements may have used any of our builds. Put on one zero, their energies agreed within 0.13 meV per atom in nine of ten, but about one magnetic run in fifty ended in another state."}, "notes": ["A learned potential took the relaxation's first steps, and DFT finished it. No distortion of lower symmetry was looked for, except any that an order of spins or orbitals brings, so the crystal may be unstable against one.", "The hull is built from a list of measured and predicted phases of these elements, in the same method. Most of those were relaxed by a learned potential and then loosely by DFT, which in a few left the potential's cell as it was.", "In our tests the cohesive energies of 22 transition metals missed by 0.4 eV per atom on average, and a compound carries its elements' errors in proportion.", "The formation energy is relative to fcc Ag, trigonal Se, O₂ molecules and F₂ molecules.", "Our list of phases has no other structure of this formula, so none was compared.", "r²SCAN puts Cu's and Ag's filled d levels too high, so such a compound's gap is typically 0.8 to 1.5 eV too narrow, and can close."], "caution": "Some of these results are doubtful; see the notes after them.", "values": {"formation_energy_eV_per_atom": -0.66, "energy_above_hull_meV_per_atom": 18, "cohesive_energy_eV_per_atom": 3.26, "band_gap_eV": 0.67, "gap_is_direct": false, "least_direct_gap_eV": 1.52, "density_g_per_cm3": 6.08, "volume_Å3_per_atom": 14.75, "magnetic_order": "none", "dimensions_of_bonding": 3, "is_polar": false, "nearest_neighbours_Å": {"Se–O": 1.66, "Ag–O": 2.45, "Ag–F": 2.55}, "neighbours": {"Ag": "4 O at 2.45 Å and 2 F at 2.55 Å", "Se": "4 O at 1.66 Å [SeO₄ tetrahedron]", "O": "1 Se at 1.66 Å and 3 Ag at 2.45 Å", "F": "6 Ag at 2.55 Å"}, "shortest_distances_of_other_pairs_Å": {"Ag–Ag": 3.61}, "lowest_mixture_of_other_formulas": [{"formula": "Ag2SeO4", "space_group": "Fddd", "share_of_atoms": 0.778, "formation_energy_eV_per_atom": -0.54, "structure_is_from": "the Materials Project"}, {"formula": "AgF", "space_group": "P6_3/mmc", "share_of_atoms": 0.222, "formation_energy_eV_per_atom": -1.159, "structure_is_from": "our own calculations"}], "energy_above_that_mixture_meV_per_atom": 18}, "structure": {"cell": {"a": 5.101}, "sites": [["Ag", "3c", 0, 0.5, 0.5], ["Se", "1a", 0, 0, 0], ["O", "4e", 0.1874, 0.1874, 0.1874], ["F", "1b", 0.5, 0.5, 0.5]], "relaxed_in": "r²SCAN", "before_relaxation": {"source": "a calculated one, made by putting other elements into a structure from the Materials Project or the Crystallography Open Database and relaxing it with the learned potential PET-OMat", "space_group": "P-43m", "cell": {"a": 5.189}, "sites": [["Ag", "3c", 0, 0.5, 0.5], ["Se", "1a", 0, 0, 0], ["O", "4e", 0.1882, 0.1882, 0.1882], ["F", "1b", 0.5, 0.5, 0.5]]}}, "notes_on_the_results": {"notes": ["With a gap as narrow as this crystal's, r²SCAN can put the wrong valley lowest, as it does in Ge.", "Through its 4 O and 2 F, Ag shares edges with 8 Ag, and corners with 2 Ag (Ag–F–Ag 180°) and 4 Se. Through its 4 O, Se shares corners with 12 Ag.", "The AgF in the mixture lies 20 meV per atom below a measured form, which is in space group Fm-3m (COD 9008598).", "No lower state came from starting with parallel or opposed spins.", "The band gap is indirect, from M to Γ. The least direct gap lies at Γ."]}, "run_times": {"relaxation_and_ground_state": ["The learned potential PET-MAD, first guess at the structure, which DFT may not use (9 atoms): 10 s on 4 vCPUs (Intel Xeon).", "r²SCAN single point, 6 runs: from 4 s (9 atoms, 5×5×5 k-mesh, light settings) to 10 s (18 atoms, 4×4×4 k-mesh, spin-polarised, light settings) on 4 vCPUs (AMD EPYC), summing to 40 s.", "r²SCAN relaxation, 2 runs (9 atoms): 7 s (250 k-points, 2 steps) and 11 s (128 k-points, 5 steps) on 4 vCPUs (AMD EPYC).", "r²SCAN single point with band energies, 2 runs (9 atoms, 250 k-points): 6 s (bands at 6 k-points) and 7 s (bands at 45 k-points) on 4 vCPUs (AMD EPYC).", "Together these used 5.4 vCPU-minutes."]}}